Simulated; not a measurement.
{"formula": "Zr2Al4C5", "space_group": "R-3m", "property": "surface energy and work function", "of": {"face": "(1 0 -1 1)", "termination": "C, with Zr at 1.06 Å and Al at 1.57 Å beneath it as cut"}, "method": {"name": "r²SCAN on a slab", "program": "dft", "known_error": "In our r²SCAN tests, work functions were 0.2 eV too low on average and up to 0.7 (37 faces of 16 crystals), and five elements' mean surface energies within 21% of measurement; compounds' are untested."}, "notes": ["The surface stress is rough: in our test on one face of a metal, it went from 0.8 to 1.9 N/m with the mesh and the thickness.", "The cut isn't flat, but goes round some atoms.", "The cut breaks 13.1 Al–C (1.96 to 2.13 Å) and 8.7 Zr–C (2.36 to 2.38 Å) bonds per nm², for the two new faces together.", "The slab is bare and stoichiometric. A learned potential (PET-OMat) chose its cut and starting positions, from which r²SCAN relaxed it. A reconstruction may have been missed, and no other thickness was tried.", "The remaining notes are on the crystal's structure and ground state.", "A measured crystal that otherwise matches it is reported with a distortion to a lower symmetry, which the calculated one lacks."], "values": {"surface_energy_J_per_m2": 2.82, "work_function_eV": 5.01, "tensile_surface_stress_averaged_over_directions_N_per_m": -0.4, "outer_atoms_move_out_from_slab_middle_A": {"C": -0.27}}, "structure": {"cell": {"a": 3.342, "c": 41.013}, "sites": [["Zr", "6c", 0, 0, 0.3665], ["Al", "6c", 0, 0, 0.0891], ["Al", "6c", 0, 0, 0.1891], ["C", "3a", 0, 0, 0], ["C", "6c", 0, 0, 0.1363], ["C", "6c", 0, 0, 0.2662]], "relaxed_in": "r²SCAN", "starting_structure": "a calculated one from the Materials Project", "slab": {"atoms": 44, "thickness_A": 11.6, "surface_cell": {"a": 3.34, "b": 13.81, "gamma": 97.0}}}, "ground_state": {"method": "r²SCAN", "program": "dft", "energy_above_hull_meV_per_atom": 29, "magnetic_order": "none"}, "run_times": {"this_property": ["The learned potential PET-OMat, first guess at the structure, which DFT may not use (11 atoms): 7 s on 4 vCPUs (AMD EPYC).", "The learned potential PET-OMat, screening and relaxations of candidate slabs, 3 runs (at most 112 atoms): from 65 s (1 face) to 2.7 min (13 faces) on 16 vCPUs, summing to 5.1 min.", "r²SCAN relaxation in a fixed cell, 3 runs (cell with vacuum): from 6 s (11 atoms, 121 k-points, 4 steps) to 86 s (44 atoms, 33 k-points, 6 steps) on 16 vCPUs (Intel Xeon), summing to 2.6 min.", "r²SCAN single point (11 atoms, 289 k-points, cell with vacuum): 22 s on 4 vCPUs (Intel Xeon).", "r²SCAN single point, 5 runs: from 10 s (11 atoms, 1,445 k-points) to 78 s (44 atoms, 68 k-points, cell with vacuum) on 16 vCPUs (Intel Xeon), summing to 3.5 min.", "Together these used 3.0 vCPU-hours.", "These runs were for 3 cuts of its faces together."]}}